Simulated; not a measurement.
{"material": "amorphous SiO₂/largely crystalline HfO₂ with an oxide layer of 50% Cs and 50% Hg", "family": "dipole layers between amorphous silica and largely crystalline hafnia", "design": {"dopant": "Hg", "codopant": "Cs", "share": 50}, "added_cations_1e14_per_cm2": {"Cs": 3.63, "Hg": 3.63}, "method": "Learned potentials made this structure. NEP89 quenched the two films, and PET-MAD relaxed them, and then, with every mass set to 25 u, melted the middle of the stack at 5000 K, held it at 3200 K for 4.5 ps, cooled it to 1400 K in 9 ps and then to 100 K, and relaxed it. r²SCAN at 500 eV (PAW, Γ point, dipole correction) then relaxed it for up to 12 steps, towards 0.12 eV/Å. Atoms tagged 0 stayed where the potentials put them, and those tagged 2 moved as one body. The undoped stacks' and crystalline oxides' values were calculated beforehand in the DFT code, with the same PAW files. A threshold shift is the vacuum step of a blank, which is the same stack with a layer of HfO₂, less this stack's.", "check_against_measurements": "This method missed its check: for six elements, differences between mean shifts were 0.32 V off, where 0.25 was allowed and predicting no change gives 0.44. That supports a large change's direction, and not its size. The other quantities are unchecked. No measured shift was compared for Cs. No measured shift was compared for Hg.", "limits": "There is no silicon channel, gate metal or fixed charge, and the layer was put at the interface by hand. The potentials have no explicit long-range electrostatics. PET-MAD's energies favour large dipoles more than r²SCAN's do, so it probably exaggerates differences between layers. The slab's free faces can set its gap. The melt's height is fixed by an assumed volume for each oxide, which the added thickness mostly repeats.", "note": "This is one small glass. Its step scatters from glass to glass by 0.6 to 1.2 V, depending on the layer, so only the mean of many is a prediction. A state's shares are as the DFT code divides it among the atoms, and another division would give other shares.", "zero_of_the_shifts": "The blank only adds HfO₂ to HfO₂, which should shift nothing, yet its vacuum step lies 0.26 ± 0.05 V from that of the stack with no layer, for an unknown cause. So the zero of these shifts is unsure by about that much, and those from the blank were mostly more negative than the measured ones.", "threshold_shift_of_all_cells_V": {"mean": -1.656, "standard_error": 0.107, "cells": 99, "mean_from_the_stack_with_no_layer": -1.392}, "r2SCAN": {"vacuum_step_hafnia_less_silica_eV": -0.783, "slab_gap_eV": 2.441, "highest_filled_state_shares": {"Si": 0.0, "O": 0.86, "Hf": 0.03, "Cs": 0.0, "Hg": 0.11}, "lowest_empty_state_shares": {"Si": 0.01, "O": 0.5, "Hf": 0.06, "Cs": 0.02, "Hg": 0.41}, "threshold_shift_V": -1.238, "largest_force_left_eV_per_angstrom": 2.049, "dopants": {"Cs": {"effective_coordination_number": 6.74, "oxygen_bond_angstrom": 3.15, "share_of_its_oxygens_on_Si": 0.48, "share_of_its_oxygens_on_Hf": 0.52}, "Hg": {"effective_coordination_number": 2.6, "oxygen_bond_angstrom": 2.132, "share_of_its_oxygens_on_Si": 0.5, "share_of_its_oxygens_on_Hf": 0.5}}, "Si_O_Si_bridges": 45, "oxygens_on_one_Si": 6, "O_O_bonds": 0}, "structure_from_the_learned_potentials": {"cell_angstrom": [10.5, 10.5, 30.0], "elements": "Si O Si O Si O Si Si O O O Si O Si O O O Si O O O O Si O Si O O O O Si O O O O O O Si Si Si Si Si O O O O O Si O O O O O O O O O Si O O O Si Si O O O Si O Si O O Si Si O O Hf Hf O O Hf O Hf O O O O Hf Hf O Hf O Hf O O Hf O O O O O Hf O Hf O O O O Hf O O O O Hf O O Hf O O Hf Hf O O Hf O Hf Hf O Hf O O O Hf O O O Hf O O O O O O Hf Hf O Cs Cs Hg O O Hg Cs O O O O Cs Hg Hg", "tags": "01010000111111011111110110011001001011101000011110000010000101001101001012122112212112211222111221112121111122121111221112221212122122122212122211111111111111", "positions_angstrom": [[3.743, 9.258, 7.383], [5.201, 3.074, 11.331], [0.996, 9.025, 6.541], [4.551, 0.66, 10.478], [5.669, 6.847, 7.549], [3.729, 0.395, 7.596], [1.188, 6.043, 6.222], [9.689, 3.949, 5.99], [7.602, 10.082, 12.692], [1.696, 7.827, 12.536], [8.8, 4.159, 12.592], [8.761, 1.389, 9.438], [1.225, 7.233, 10.085], [1.572, 3.874, 10.91], [6.398, 7.084, 8.974], [7.9, 6.389, 13.755], [3.798, 1.975, 13.314], [8.557, 5.784, 12.479], [0.483, 4.446, 9.844], [9.011, 0.216, 10.514], [5.106, 4.25, 13.663], [0.63, 3.02, 11.911], [3.985, 4.706, 6.343], [9.224, 1.579, 12.74], [3.698, 0.421, 13.838], [5.349, 4.508, 5.418], [6.988, 3.467, 7.251], [8.897, 2.732, 10.346], [5.086, 10.142, 13.419], [10.188, 5.199, 8.656], [9.614, 4.097, 7.618], [10.317, 9.693, 12.601], [8.946, 6.193, 8.941], [3.477, 3.138, 6.582], [2.03, 5.275, 11.699], [4.702, 2.614, 8.663], [5.174, 2.805, 12.943], [9.037, 0.085, 12.132], [4.317, 2.255, 10.22], [4.295, 1.884, 7.279], [9.495, 2.92, 11.876], [2.595, 9.152, 6.234], [4.532, 5.652, 7.594], [8.241, 4.316, 5.285], [0.747, 9.041, 8.152], [2.786, 2.935, 10.405], [1.082, 6.634, 11.598], [7.802, 8.509, 10.347], [10.068, 6.364, 12.038], [8.18, 1.117, 6.247], [0.695, 7.567, 5.875], [9.844, 1.242, 8.256], [0.072, 10.287, 6.053], [0.232, 5.026, 5.404], [1.613, 9.7, 10.64], [2.716, 5.594, 5.818], [6.854, 4.629, 6.1], [5.634, 1.477, 6.466], [7.288, 1.22, 8.658], [6.419, 1.887, 13.438], [9.772, 1.103, 6.605], [6.583, 0.278, 13.832], [5.046, 8.304, 7.046], [3.22, 8.6, 8.776], [7.61, 6.001, 11.136], [7.77, 6.966, 9.842], [6.85, 6.189, 6.61], [1.698, 8.639, 9.405], [0.929, 5.877, 7.833], [10.278, 2.436, 5.806], [1.385, 9.414, 12.228], [7.044, 1.832, 7.162], [3.624, 0.328, 15.435], [3.052, 3.042, 22.702], [5.489, 1.331, 19.426], [1.804, 6.534, 24.288], [5.907, 4.788, 24.712], [9.344, 6.521, 18.974], [3.009, 10.139, 20.527], [0.657, 4.785, 24.715], [1.804, 3.036, 24.288], [4.258, 1.326, 21.101], [8.302, 3.035, 22.703], [6.709, 10.406, 18.875], [9.409, 3.063, 19.083], [9.716, 8.284, 23.184], [7.054, 3.036, 24.289], [3.812, 6.088, 18.706], [2.8, 3.012, 20.551], [0.66, 8.285, 24.709], [4.466, 8.288, 23.184], [5.581, 10.038, 22.899], [4.304, 4.787, 21.01], [5.42, 4.626, 19.057], [1.369, 2.951, 19.117], [0.659, 1.286, 24.711], [8.301, 6.539, 22.702], [9.423, 1.296, 21.009], [0.871, 5.075, 17.465], [2.134, 6.494, 17.41], [3.1, 4.79, 24.661], [8.176, 6.636, 20.609], [0.33, 6.533, 22.899], [4.153, 3.034, 19.007], [1.444, 6.88, 19.497], [1.749, 1.288, 20.881], [7.908, 10.034, 20.449], [9.603, 8.223, 21.049], [0.332, 3.036, 22.898], [3.05, 10.036, 22.701], [3.121, 6.197, 15.656], [9.717, 4.784, 23.185], [0.929, 8.049, 17.238], [6.903, 1.351, 20.938], [0.255, 1.198, 19.423], [3.812, 8.266, 20.994], [8.351, 1.29, 24.66], [1.803, 10.035, 24.286], [10.495, 8.311, 19.055], [0.29, 1.01, 17.393], [3.951, 0.074, 18.865], [9.717, 1.287, 23.185], [5.908, 1.286, 24.714], [7.052, 6.537, 24.287], [8.036, 3.065, 20.529], [3.101, 8.286, 24.659], [3.038, 6.4, 20.595], [3.1, 1.288, 24.654], [7.021, 8.201, 20.467], [8.348, 4.788, 24.657], [4.466, 4.788, 23.185], [9.439, 4.77, 21.074], [8.352, 8.287, 24.661], [8.3, 10.038, 22.703], [0.222, 4.664, 19.358], [5.58, 3.037, 22.9], [3.051, 6.537, 22.702], [5.909, 8.289, 24.711], [6.67, 2.945, 18.917], [0.328, 10.035, 22.899], [1.309, 9.741, 19.59], [4.468, 1.286, 23.183], [7.054, 10.037, 24.29], [5.58, 6.538, 22.897], [5.407, 8.678, 17.11], [5.09, 7.052, 12.68], [2.357, 4.567, 14.507], [7.083, 10.492, 15.271], [9.32, 9.982, 19.007], [5.656, 4.784, 15.536], [9.121, 8.351, 15.433], [6.946, 4.998, 20.354], [1.723, 4.757, 20.792], [2.389, 10.265, 13.13], [6.164, 5.326, 17.334], [8.466, 2.453, 16.335], [1.986, 0.711, 16.508], [6.17, 9.846, 10.326]]}, "structure_after_r2SCAN": {"cell_angstrom": [10.5, 10.5, 30.0], "elements": "Si O Si O Si O Si Si O O O Si O Si O O O Si O O O O Si O Si O O O O Si O O O O O O Si Si Si Si Si O O O O O Si O O O O O O O O O Si O O O Si Si O O O Si O Si O O Si Si O O Hf Hf O O Hf O Hf O O O O Hf Hf O Hf O Hf O O Hf O O O O O Hf O Hf O O O O Hf O O O O Hf O O Hf O O Hf Hf O O Hf O Hf Hf O Hf O O O Hf O O O Hf O O O O O O Hf Hf O Cs Cs Hg O O Hg Cs O O O O Cs Hg Hg", "tags": "01010000111111011111110110011001001011101000011110000010000101001101001012122112212112211222111221112121111122121111221112221212122122122212122211111111111111", "positions_angstrom": [[3.743, 9.258, 7.383], [5.198, 3.107, 11.369], [0.996, 9.025, 6.541], [4.602, 0.689, 10.505], [5.669, 6.847, 7.549], [3.729, 0.395, 7.596], [1.188, 6.043, 6.222], [9.689, 3.949, 5.99], [7.765, 10.011, 12.529], [1.777, 7.8, 12.483], [8.768, 4.144, 12.522], [8.773, 1.37, 9.443], [1.172, 7.245, 10.054], [1.591, 3.886, 10.881], [6.398, 7.084, 8.974], [7.918, 6.268, 13.811], [4.021, 1.873, 13.408], [8.569, 5.766, 12.469], [0.457, 4.422, 9.826], [9.198, 0.222, 10.485], [5.436, 4.163, 13.797], [0.631, 3.041, 11.859], [3.985, 4.706, 6.343], [9.329, 1.558, 12.717], [3.974, 0.294, 13.753], [5.349, 4.508, 5.418], [6.988, 3.467, 7.251], [8.849, 2.721, 10.334], [5.326, 10.02, 13.253], [10.188, 5.199, 8.656], [9.614, 4.097, 7.618], [10.478, 9.706, 12.612], [8.946, 6.193, 8.941], [3.477, 3.138, 6.582], [2.037, 5.304, 11.579], [4.702, 2.614, 8.663], [5.346, 2.803, 13.002], [9.202, 0.063, 12.102], [4.346, 2.286, 10.249], [4.295, 1.884, 7.279], [9.508, 2.905, 11.846], [2.595, 9.152, 6.234], [4.532, 5.652, 7.594], [8.241, 4.316, 5.285], [0.747, 9.041, 8.152], [2.8, 2.939, 10.376], [1.082, 6.629, 11.572], [7.882, 8.621, 10.127], [10.096, 6.348, 12.119], [8.18, 1.117, 6.247], [0.695, 7.567, 5.875], [9.844, 1.242, 8.256], [0.072, 10.287, 6.053], [0.232, 5.026, 5.404], [1.678, 9.699, 10.614], [2.716, 5.594, 5.818], [6.854, 4.629, 6.1], [5.634, 1.477, 6.466], [7.288, 1.22, 8.658], [6.61, 1.797, 13.253], [9.772, 1.103, 6.605], [6.8, 0.218, 13.688], [5.046, 8.304, 7.046], [3.22, 8.6, 8.776], [7.646, 6.152, 11.16], [7.795, 7.035, 9.803], [6.85, 6.189, 6.61], [1.696, 8.634, 9.399], [0.929, 5.877, 7.833], [10.278, 2.436, 5.806], [1.518, 9.401, 12.213], [7.044, 1.832, 7.162], [3.899, -0.042, 15.32], [3.57, 4.204, 22.37], [6.054, 2.453, 19.12], [2.321, 7.696, 23.957], [6.425, 5.951, 24.38], [9.936, 7.642, 18.67], [3.539, 11.315, 20.221], [1.175, 5.947, 24.383], [2.322, 4.199, 23.957], [4.782, 2.484, 20.756], [8.82, 4.198, 22.371], [7.272, 11.577, 18.546], [9.983, 4.165, 18.803], [10.233, 9.447, 22.852], [7.572, 4.199, 23.957], [4.412, 7.184, 18.429], [3.396, 4.214, 20.261], [1.177, 9.447, 24.377], [4.984, 9.451, 22.852], [6.099, 11.2, 22.567], [4.808, 5.894, 20.678], [6.019, 5.726, 18.664], [1.964, 4.152, 18.76], [1.177, 2.449, 24.38], [8.819, 7.702, 22.37], [9.946, 2.433, 20.664], [1.214, 6.223, 17.182], [2.74, 7.515, 17.12], [3.618, 5.952, 24.329], [8.745, 7.768, 20.326], [0.847, 7.695, 22.567], [4.704, 4.158, 18.637], [2.086, 8.163, 19.147], [2.276, 2.492, 20.54], [8.497, 11.242, 20.114], [10.182, 9.402, 20.669], [0.85, 4.199, 22.566], [3.568, 11.198, 22.369], [3.512, 6.023, 15.861], [10.234, 5.947, 22.854], [1.535, 9.1, 16.828], [7.426, 2.499, 20.683], [0.847, 2.367, 19.143], [4.354, 9.446, 20.646], [8.869, 2.452, 24.328], [2.32, 11.197, 23.954], [11.06, 9.457, 18.708], [1.09, 2.481, 17.013], [4.464, 1.243, 18.565], [10.234, 2.45, 22.853], [6.426, 2.449, 24.382], [7.57, 7.7, 23.956], [8.547, 4.204, 20.252], [3.619, 9.449, 24.327], [3.603, 7.571, 20.304], [3.618, 2.451, 24.322], [7.65, 9.366, 20.074], [8.866, 5.95, 24.325], [4.984, 5.95, 22.853], [9.929, 5.903, 20.753], [8.869, 9.45, 24.329], [8.818, 11.201, 22.371], [0.668, 5.806, 19.127], [6.098, 4.2, 22.568], [3.569, 7.7, 22.37], [6.427, 9.452, 24.38], [7.241, 4.037, 18.591], [0.845, 11.198, 22.567], [1.872, 10.955, 19.157], [4.986, 2.449, 22.851], [7.572, 11.199, 23.958], [6.098, 7.701, 22.566], [5.991, 9.418, 17.372], [4.65, 6.711, 12.56], [2.56, 4.264, 16.695], [7.421, 10.473, 15.095], [9.967, 11.23, 18.592], [6.214, 5.41, 15.303], [9.382, 8.072, 15.533], [7.467, 6.151, 20.012], [2.218, 5.949, 20.44], [2.649, 10.19, 13.023], [6.864, 6.337, 16.986], [8.701, 2.56, 16.162], [2.55, 1.202, 16.304], [6.222, 9.894, 10.303]]}, "run_times": ["melt and quench of 2 cells with the learned potential PET-MAD, 64 runs (158 atoms): 2,548 to 8,130 s each on 4 vCPUs (AMD EPYC, Intel Xeon).", "r²SCAN relaxation, 119 runs (158 atoms): 164 to 1,508 s each on 16 vCPUs (AMD EPYC, Intel Xeon).", "HSE06 single point, 3 runs (158 atoms): 474 to 675 s each on 16 vCPUs (AMD EPYC)."]}